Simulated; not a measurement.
{"formula": "In4SnTe5", "space_group": "I4/mmm", "property": "electric field gradients and quadrupole couplings", "method": {"name": "r²SCAN+rVV10", "program": "dft", "known_error": "In our tests on 74 crystals, 83 quadrupole couplings of various elements lay typically 10% from the measured ones, and within 25% four times in five, though small ones can be far off."}, "notes": ["Spin–orbit coupling is left out, which can move the gradients at and beside In, Sn and Te. In our tests it moved some heavy elements' by next to nothing, and Bi's in Bi₂Se₃ by over half."], "caution": "Some of these results are doubtful; see the notes after them.", "values": {"sites": null}, "structure": {"cell": {"a": 4.402, "c": 31.04}, "sites": [["In", "4e", 0, 0, 0.2004], ["In", "4e", 0, 0, 0.3991], ["Sn", "2a", 0, 0, 0], ["Te", "2b", 0, 0, 0.5], ["Te", "4e", 0, 0, 0.101], ["Te", "4e", 0, 0, 0.2997]], "relaxed_in": "r²SCAN+rVV10", "starting_structure": "a calculated one from the Alexandria database"}, "ground_state": {"method": "r²SCAN+rVV10", "program": "dft", "energy_above_hull_meV_per_atom": 47, "magnetic_order": "none"}, "notes_on_the_results": {"notes": ["The gradients are for atoms at rest. Vzz is the tensor's principal value of largest size, in 10²¹ V/m², and η its asymmetry. C_Q is the size of eQVzz/h, for ¹¹⁵In, which has spin 9/2 and Q = +772 mb (Stone, IAEA, INDC(NDS)-0833, 2021). A site's number counts its element's sites in the structure's order. None is given as a value, since a gradient at In didn't settle.", "At In1, Vzz = −0.69 along c (towards a neighbouring Te) and η = 0, so ¹¹⁵In has C_Q = 12.8 MHz and its highest NQR line at 2.14 MHz. A coarser mesh of k-points changes it by 10%.", "The gradient at In2 didn't settle, since its Vzz of about +0.04 changes by 0.15 on a coarser mesh of k-points.", "By Löwdin's projections, In1's p orbital along the axis of Vzz holds 0.53 electrons, and the two across it 0.52 each on average. These counts move charge from anions to cations, so they compare only between sites with like neighbours, and to about 0.03 electron. In our tests an imbalance of under 0.2 electron followed the gradient poorly.", "Vzz at other sites: Sn −1.40, Te1 −0.03, Te2 +2.13, Te3 +0.72. Vzz at Te2 and Te3 is unsure, since it changes much with the k-points.", "At another element's site that isn't called unsure, a coarser mesh of k-points may change the gradient by up to a quarter, or by 0.04 × 10²¹ V/m² where it is small."]}, "run_times": {"this_property": ["r²SCAN+rVV10 single point with electric field gradients, 2 runs (10 atoms): 12 s (675 k-points) and 26 s (1,323 k-points) on 16 vCPUs (AMD EPYC).", "r²SCAN+rVV10 single point (10 atoms, 288 k-points): 32 s on 4 vCPUs (AMD EPYC).", "Together these used 12 vCPU-minutes."]}}